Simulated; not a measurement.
{"film": "amorphous In–Zn oxide (In:Zn = 1:2)", "defect": "an oxygen vacancy", "method": "Plane-wave PAW DFT in VASP 6.6.1, with the potentials In_d, Ga_d_GW, Zn, O and H, at 450 eV, in a periodic amorphous cell of about 72 metal atoms, made self-consistent at the one k-point (¼, ¼, ¼). Each run begins with a rough one in PBEsol, which in a charged cell gives a BRMIX warning, as it starts from neutral atoms. Every run is a single point at a structure that r²SCAN relaxed in our DFT code, in a cell that a learned potential had quenched. A defect's structure is a minimum from a search about one site. It needn't be the lowest there, nor its charge the stable one. The cell has one defect for about 100 O, and a uniform background cancels any charge. Its O are matched to the perfect film's by the least movement, which also names any vacant site, and a distance from the defect is from the nearest of that site and its H. The O K edge is the absorption of X-rays by one O's 1s electron, in the dipole approximation, as the mean of three polarisations. The cell is made self-consistent, without spin, with a whole 1s electron or half of one taken from that O and from the cell, in the meta-GGA r²SCAN or LAK. With that density held, the empty levels are found at four special k-points. A line's energy is its level, plus the cost in total energy of the whole hole in the same functional, plus one constant for each method, which puts crystalline ZnO's highest peak at 537.6 eV, the median of seven published spectra, which span 1.1 eV. Lines are Gaussians, 1 eV wide at half height, and there are no vibrations or excitations of a second electron. Everything is for 528 to 548 eV. The edge is where the cross-section first reaches 0.25 Mb, the mean energy is weighted by it, and a peak is a maximum that stands out by 3% of the highest. An initial-state shift is the depth of r²SCAN's 1s level with no hole, less the mean in the perfect cell. For that, the levels of the half of the atoms that lie furthest from the defect are aligned with the perfect cell's. The O is the hydroxyl's, or at a vacancy the one within 4 Å whose level the vacancy changes most, up or down. It's compared with the O at the same site of the perfect film. A film's spectrum would be the mean over all its O. The initial-state shifts aren't corrected for the charged defect's periodic images or background. In, Ga and Zn count as bonded to O within 2.65, 2.35 and 2.5 Å, and to H within 2.45, 2.2 and 2.25, and H to O within 1.3.", "film's_making": "The film is modelled by 7 cubic, periodic and stoichiometric cells of 156 atoms, with no surface and no hydrogen of their own. A learned potential cooled each from a melt, at 10 K/ps from 1,900 to 700 K, at no pressure. 1 more of this film's cells was dropped for beginning to crystallise. r²SCAN relaxed the cells to zero pressure, though a cube keeps a shear stress of about 1 GPa, and aged them: it put a vacancy (neutral, and +2) or a proton at each O, or a hydride beside each metal atom, relaxed, undid that and relaxed again, and kept any form that was over 0.04 eV lower with no O–O or metal–metal bond. A wider search can still find lower ones. A sputtered or ALD film isn't made so, and its structure may differ.", "known_errors": "At three sites in r²SCAN with a whole hole, a 3×3×3 mesh in place of the four k-points changed the cross-section by 1% on average, and moved the edge and peaks by at most 0.1 eV, though a faint peak can come or go. No larger cell was tried, and no second code has repeated a spectrum.", "lab_check": "Six measured peaks of crystalline β-Ga₂O₃, In₂O₃ and Mg(OH)₂ were compared with our nearest ones. On the scale that we had fixed beforehand, from the highest peaks of ZnO and MgO, r²SCAN's with a whole hole were 1.0 eV off on average, or 30% of the peaks' spacing, which misses our bar of 15%. That matched different peaks of MgO, so after seeing the spectra we set the scale here on ZnO alone. On it the miss is 0.5 eV (15%) with a whole hole in either functional, which is no fresh test. Half a hole does as well on the oxides, but gives no separate first peak in the hydroxide. The heights weren't checked, and we found no measured spectrum of a film like these or of a defect.", "series": "O K edges: oxygen vacancies in amorphous In–Zn oxide (In:Zn = 1:2)", "cell": {"name": "cell 3, site 136", "atoms_with_no_defect": "In24 Zn48 O84", "side_Å": 12.44, "film's_density_g/cm³": 6.17}, "charge": "+2", "metals_about_the_vacant_site_in_the_perfect_film": "In2Zn2", "atoms_within_4_Å_of_the_defect_or_described_below,_by_their_numbers_in_this_cell,_xyz_in_Å": "the vacant site: 0.00 0.00 0.00; O 93: 1.51 -0.88 1.33; In 16: 0.90 1.22 1.60; Zn 36: -0.09 0.64 -2.14; In 20: 0.45 -2.27 0.25; O 123: 0.78 2.37 -0.32; O 151: -1.25 1.65 1.80; O 82: -1.61 1.62 -1.54; Zn 67: -2.42 1.34 0.30; O 140: -1.56 -2.47 -0.33; O 103: -0.28 -1.13 -2.96; O 149: 1.79 0.74 -2.53; Zn 58: 2.59 1.93 -1.06; Zn 27: -3.10 -1.25 -0.67; O 81: -3.26 -0.25 1.00; O 95: 2.97 1.58 0.88; Zn 38: -0.68 3.35 -1.23; O 111: 1.02 -3.15 -1.52; Zn 46: 1.76 -1.49 -3.02; O 74: 3.48 -1.13 -1.08; O 83: 0.80 0.58 3.70; In 23: 3.85 -0.37 0.82", "O": "atom 93", "is": "the most changed O within 4 Å", "neighbours_(and_how_many_O_each_metal_has)": "In at 2.05 Å (4 O), In at 2.20 Å (6 O), In at 2.45 Å (6 O), In at 2.49 Å (6 O)", "from_the_defect_Å": 2.19, "in_the_perfect_film": "In at 2.13 Å (6 O), In at 2.17 Å (5 O), In at 2.27 Å (6 O), In at 2.27 Å (6 O)", "moved_from_there_Å": 0.48, "initial-state_shift_in_r²SCAN_eV": 0.51, "of_which_the_change_from_the_perfect_film_eV": 0.6, "absorption_in_the_perfect_film": {"cross-section_in_Mb_at_every_0.5_eV_from_528_eV": {"r²SCAN, whole hole": "0.00 0.00 0.00 0.00 0.01 0.04 0.13 0.30 0.52 0.83 1.09 0.97 0.67 0.50 0.46 0.44 0.44 0.48 0.60 0.76 0.95 1.05 0.96 0.84 0.71 0.56 0.44 0.38 0.34 0.33 0.36 0.36 0.35 0.33 0.29 0.26 0.27 0.29 0.31 0.30 0.30", "r²SCAN, half a hole": "0.00 0.00 0.00 0.01 0.04 0.10 0.21 0.36 0.60 0.93 1.13 1.02 0.75 0.62 0.53 0.48 0.46 0.53 0.65 0.84 1.11 1.24 1.18 1.05 0.89 0.73 0.60 0.49 0.45 0.46 0.46 0.45 0.42 0.36 0.32 0.32 0.33 0.34 0.33 0.32 0.35", "LAK, whole hole": "0.00 0.00 0.00 0.00 0.01 0.06 0.15 0.31 0.52 0.81 1.04 0.93 0.65 0.48 0.45 0.43 0.44 0.48 0.60 0.73 0.91 0.99 0.90 0.80 0.69 0.56 0.44 0.38 0.34 0.32 0.35 0.37 0.35 0.32 0.28 0.26 0.26 0.28 0.30 0.30 0.30"}, "peaks_in_eV_(and_Mb)": {"r²SCAN, whole hole": "533.1 (1.10), 538.4 (1.05), 543.3 (0.36)", "r²SCAN, half a hole": "533.1 (1.13), 538.5 (1.24)", "LAK, whole hole": "533.1 (1.05), 538.4 (0.99), 543.4 (0.37)"}, "edge_eV": {"r²SCAN, whole hole": 531.38, "r²SCAN, half a hole": 531.13, "LAK, whole hole": 531.34}, "mean_energy_eV": {"r²SCAN, whole hole": 538.25, "r²SCAN, half a hole": 538.35, "LAK, whole hole": 538.26}}, "absorption_with_the_defect": {"cross-section_in_Mb_at_every_0.5_eV_from_528_eV": {"r²SCAN, whole hole": "0.00 0.00 0.00 0.02 0.12 0.31 0.38 0.48 0.73 0.94 1.07 0.94 0.73 0.60 0.52 0.47 0.44 0.45 0.49 0.56 0.66 0.69 0.58 0.52 0.54 0.51 0.43 0.35 0.30 0.29 0.30 0.31 0.31 0.31 0.34 0.37 0.37 0.37 0.39 0.40 0.40", "r²SCAN, half a hole": "0.00 0.00 0.00 0.03 0.15 0.33 0.49 0.63 0.79 1.05 1.21 1.13 0.94 0.76 0.65 0.57 0.54 0.55 0.60 0.72 0.86 0.80 0.68 0.67 0.67 0.59 0.49 0.41 0.37 0.37 0.37 0.36 0.35 0.37 0.40 0.40 0.40 0.41 0.42 0.41 0.43", "LAK, whole hole": "0.00 0.00 0.00 0.04 0.20 0.35 0.34 0.44 0.71 0.94 1.05 0.91 0.70 0.58 0.50 0.45 0.43 0.44 0.48 0.54 0.63 0.67 0.57 0.50 0.51 0.50 0.42 0.34 0.30 0.28 0.30 0.31 0.31 0.32 0.34 0.37 0.37 0.36 0.38 0.38 0.39"}, "peaks_in_eV_(and_Mb)": {"r²SCAN, whole hole": "533.0 (1.07), 538.3 (0.70)", "r²SCAN, half a hole": "533.0 (1.21), 538.1 (0.86)", "LAK, whole hole": "533.0 (1.05), 538.4 (0.68)"}, "edge_eV": {"r²SCAN, whole hole": 530.34, "r²SCAN, half a hole": 530.29, "LAK, whole hole": 530.11}, "mean_energy_eV": {"r²SCAN, whole hole": 537.92, "r²SCAN, half a hole": 537.81, "LAK, whole hole": 537.88}}, "change_from_the_perfect_film_eV": {"edge": {"r²SCAN, whole hole": -1.05, "r²SCAN, half a hole": -0.84, "LAK, whole hole": -1.23}, "mean energy": {"r²SCAN, whole hole": -0.33, "r²SCAN, half a hole": -0.54, "LAK, whole hole": -0.38}}, "run_times": ["r²SCAN ground state, with core levels and field gradients, in VASP, 2 runs (155 to 156 atoms): 588 to 632 s each on 16 vCPUs (AMD EPYC).", "r²SCAN single point with a core hole, and its absorption at that density, in VASP, 2 runs (155 to 156 atoms): 1,927 to 2,612 s each on 16 vCPUs (AMD EPYC, Intel Xeon).", "r²SCAN single point with half a core hole, and its absorption at that density, in VASP, 2 runs (155 to 156 atoms): 1,227 to 2,289 s each on 16 vCPUs (AMD EPYC, Intel Xeon).", "LAK single point with a core hole, and its absorption at that density, in VASP, 2 runs (155 to 156 atoms): 1,626 to 2,228 s each on 16 vCPUs (AMD EPYC, Intel Xeon).", "LAK ground state, with core levels and field gradients, in VASP, 2 runs (155 to 156 atoms): 827 to 844 s each on 16 vCPUs (AMD EPYC, Intel Xeon)."]}